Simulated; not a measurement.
{"material": "GaN with Lu on 41.7% of the cation sites, stress-free", "series": ["GaN with 20 X on cation sites, in a cell of 48 formula units, stress-free: the element X changes", "GaN with n Lu on cation sites, in a cell of 48 formula units, stress-free: the number n changes"], "method": "Plane-wave PAW DFT in our DFT code, with static nuclei, in a neutral periodic cell of 48 formula units, Ga28Lu20N48. Structures were searched with the learned potential PET-MAD, which also proposed the steps, and relaxed on r²SCAN+rVV10's forces at the k-point (¼, ¼, ¼). Values in r²SCAN, PBEsol and LDA are each relaxed again in that functional, on its own lattice, and HSE06's are single points on the r²SCAN+rVV10 structures. Energies, gaps and charges are taken on four k-points that include Γ, after a search for lower electronic states, which also tries spin in the main method, and in the others if the gap is narrow. A gap is between the last filled and the first empty level there, a defect's included. The smooth cutoff is centred at 570 eV, or 510 eV in HSE06. The cell's size and c/a are free, and it keeps its hexagonal or cubic shape. The cations are in one fixed quasi-random arrangement. Coordinations are Hoppe's effective ones, with their weighted bond lengths. The layered structure is the wurtzite's own cell, relaxed with each column's mean buckling held at zero, so it needn't be a minimum. Rock salt and zinc blende have a quasi-random arrangement of their own. Two cells' levels are lined up by the mean electrostatic potential at their N atoms. There is no vibrational, surface or interface energy.", "known_errors": ["The checks against measurements give mean differences, for r²SCAN+rVV10 unless another method is named. Our marks were set beforehand. A value's is in brackets, and changes between compositions or stresses have to be within 50% of their size, with 80% going the right way.", "The lattice constant a, against AlScN and GaScN films: 0.8% off on 13 values (mark 1%); the changes are 31% off; 9 of 9 go the right way. This met our marks.", "The ratio c/a, against AlScN, AlBN, GaScN and ZnMgO films: 0.9% off on 20 values (mark 1.5%); the changes are 33% off; 12 of 12 go the right way. This met our marks.", "The HSE06 gap, against AlScN, AlBN, AlYN and ZnMgO films: 12% off on 13 values (mark 10%); the changes are 39% off; 7 of 8 go the right way. This missed our marks.", "The dopant's share past which rock salt is lower than wurtzite, against where it first appears in films: 33% off on 4 values (mark 25%). This missed our marks. It's 49% against 35 to 40% in AlScN, 37% against 58% in ZnMgO, and 19% against 30% in AlCrN.", "Other dopants weren't checked, nor the effects of vacancies or strain.", "VASP's r²SCAN+rVV10 differs by 1% on 7 energies (of 339 meV per formula unit on average).", "In undoped crystals, on 33 energies (of 350 meV per formula unit on average), the differences from the RPA are 3% for r²SCAN+rVV10, 5% for r²SCAN, 9% for PBEsol, 6% for LDA and 4% for HSE06.", "A doped cell's stress-free phases are searched twice, the second time harder. So a lower form may remain.", "Another quasi-random arrangement of the dopants changed 36 energies between phases by 5% on average, and 27 meV per formula unit at most."], "energy_over_the_wurtzite_phase_meV_per_formula_unit": {"layered hexagonal (held flat)": {"r²SCAN+rVV10": 176.7, "r²SCAN": 186.2, "PBEsol": 161.2, "LDA": 163.6, "HSE06": 184.8, "methods_agree_on_the_sign": "yes"}, "rock salt": {"r²SCAN+rVV10": 299.7, "r²SCAN": 349.5, "PBEsol": 284.5, "LDA": 281.6, "HSE06": 358.3, "methods_agree_on_the_sign": "yes"}, "zinc blende": {"r²SCAN+rVV10": 74.4, "r²SCAN": 73.4, "PBEsol": 69.0, "LDA": 69.4, "HSE06": 80.3, "methods_agree_on_the_sign": "yes"}}, "lowest_of_these": {"r²SCAN+rVV10": "wurtzite", "r²SCAN": "wurtzite", "PBEsol": "wurtzite", "LDA": "wurtzite", "HSE06": "wurtzite"}, "changes": {"from": "GaN, stress-free", "the layered hexagonal (held flat) phase's energy over the wurtzite phase's, in meV per formula unit": {"r²SCAN+rVV10": -313.5, "r²SCAN": -309.2, "PBEsol": -306.9, "LDA": -323.4, "HSE06": -304.9, "methods_agree_on_the_sign": "yes"}, "the rock salt phase's energy over the wurtzite phase's, in meV per formula unit": {"r²SCAN+rVV10": -591.6, "r²SCAN": -597.6, "PBEsol": -576.0, "LDA": -599.0, "HSE06": -596.8, "methods_agree_on_the_sign": "yes"}, "the zinc blende phase's energy over the wurtzite phase's, in meV per formula unit": {"r²SCAN+rVV10": 60.7, "r²SCAN": 59.4, "PBEsol": 57.4, "LDA": 58.6, "HSE06": 61.4, "methods_agree_on_the_sign": "yes"}, "the wurtzite phase's gap, in eV": {"r²SCAN+rVV10": 0.03, "r²SCAN": 0.05, "PBEsol": 0.09, "LDA": 0.04, "HSE06": -0.06, "methods_agree_on_the_sign": "no"}, "the wurtzite phase's last filled and first empty levels, in eV": {"HSE06": [-0.74, -0.8]}}, "phases": {"wurtzite": {"search": "PET-MAD relaxed 51 starts, of which 51 kept this phase, and r²SCAN+rVV10 refined 2.", "r²SCAN+rVV10": {"a_A": 3.405, "c_A": 5.282, "c_over_a": 1.551, "mean_u": 0.3901, "least_and_most_buckling_of_a_column_A": [0.38, 0.72], "volume_per_cation_site_A3": 26.52, "by_element": {"Ga": {"coordination": 3.9, "bond_A": 1.976, "bader_charge_e": 1.62}, "Lu": {"coordination": 4.0, "bond_A": 2.17, "bader_charge_e": 1.93}, "N": {"coordination": 3.7, "bond_A": 2.034, "bader_charge_e": -1.75}}}, "r²SCAN": {"a_A": 3.412, "c_A": 5.304}, "PBEsol": {"a_A": 3.405, "c_A": 5.286}, "LDA": {"a_A": 3.372, "c_A": 5.234}, "gap_eV": {"r²SCAN+rVV10": 2.4, "r²SCAN": 2.41, "PBEsol": 1.98, "LDA": 2.17, "HSE06": 3.2}}, "layered hexagonal (held flat)": {"r²SCAN+rVV10": {"a_A": 3.571, "c_A": 4.67, "c_over_a": 1.308, "mean_u": 0.5, "least_and_most_buckling_of_a_column_A": [0.0, 0.0], "volume_per_cation_site_A3": 25.78, "by_element": {"Ga": {"coordination": 3.9, "bond_A": 2.006, "bader_charge_e": 1.63}, "Lu": {"coordination": 4.7, "bond_A": 2.218, "bader_charge_e": 1.96}, "N": {"coordination": 3.9, "bond_A": 2.078, "bader_charge_e": -1.76}}}, "r²SCAN": {"a_A": 3.577, "c_A": 4.697}, "PBEsol": {"a_A": 3.574, "c_A": 4.656}, "LDA": {"a_A": 3.541, "c_A": 4.605}, "gap_eV": {"r²SCAN+rVV10": 1.48, "r²SCAN": 1.49, "PBEsol": 1.08, "LDA": 1.24, "HSE06": 2.27}, "last_filled_and_first_empty_levels'_shifts_from_the_wurtzite_phase_eV": {"HSE06": [0.88, -0.05]}}, "rock salt": {"search": "PET-MAD relaxed 51 starts, of which 51 kept this phase, and r²SCAN+rVV10 refined 4.", "r²SCAN+rVV10": {"a_A": 4.501, "volume_per_cation_site_A3": 22.8, "by_element": {"Ga": {"coordination": 4.8, "bond_A": 2.101, "bader_charge_e": 1.62}, "Lu": {"coordination": 5.8, "bond_A": 2.299, "bader_charge_e": 1.98}, "N": {"coordination": 5.0, "bond_A": 2.171, "bader_charge_e": -1.77}}}, "r²SCAN": {"a_A": 4.521}, "PBEsol": {"a_A": 4.498}, "LDA": {"a_A": 4.455}, "gap_eV": {"r²SCAN+rVV10": 1.72, "r²SCAN": 1.71, "PBEsol": 1.27, "LDA": 1.45, "HSE06": 2.55}, "last_filled_and_first_empty_levels'_shifts_from_the_wurtzite_phase_eV": {"HSE06": [0.75, 0.11]}}, "zinc blende": {"search": "PET-MAD relaxed 51 starts, of which 51 kept this phase, and r²SCAN+rVV10 refined 2.", "r²SCAN+rVV10": {"a_A": 4.74, "volume_per_cation_site_A3": 26.63, "by_element": {"Ga": {"coordination": 4.0, "bond_A": 1.977, "bader_charge_e": 1.6}, "Lu": {"coordination": 4.0, "bond_A": 2.168, "bader_charge_e": 1.92}, "N": {"coordination": 3.8, "bond_A": 2.034, "bader_charge_e": -1.73}}}, "r²SCAN": {"a_A": 4.752}, "PBEsol": {"a_A": 4.741}, "LDA": {"a_A": 4.695}, "gap_eV": {"r²SCAN+rVV10": 2.26, "r²SCAN": 2.26, "PBEsol": 1.82, "LDA": 2.0, "HSE06": 3.06}, "last_filled_and_first_empty_levels'_shifts_from_the_wurtzite_phase_eV": {"HSE06": [0.01, -0.13]}}}, "r²SCAN+rVV10_structure_of_the_wurtzite_phase": {"cell_A": [[10.215, 0.0, 0.0], [0.0, 11.796, 0.0], [0.0, 0.0, 10.564]], "fractional_positions": {"Ga": "0.9983 0.0055 0.9926; 0.1670 0.2404 0.9950; 0.9909 0.0068 0.5061; 0.1487 0.2544 0.5080; 0.9938 0.1688 0.7534; 0.1583 0.4112 0.7522; 0.9929 0.6686 0.2607; 0.1534 0.9204 0.2560; 0.9892 0.4947 0.5132; 0.9942 0.6693 0.7449; 0.1594 0.9210 0.7490; 0.3342 0.1743 0.2610; 0.5045 0.4092 0.2630; 0.5142 0.2487 0.5066; 0.5019 0.7517 0.9991; 0.5149 0.9219 0.2544; 0.5037 0.9125 0.7499; 0.8344 0.2502 0.9933; 0.6783 0.0013 0.5087; 0.8350 0.2503 0.5144; 0.6769 0.1638 0.7488; 0.8320 0.4157 0.7514; 0.6615 0.4953 0.9977; 0.8389 0.9107 0.2566; 0.6828 0.4998 0.5074; 0.8323 0.7460 0.5058; 0.6747 0.6680 0.7561; 0.8414 0.9191 0.7438", "Lu": "0.0030 0.1567 0.2466; 0.1585 0.4102 0.2458; 0.9941 0.4950 0.9820; 0.1534 0.7611 0.0061; 0.1504 0.7572 0.4929; 0.3322 0.9993 0.0111; 0.5025 0.2517 0.9975; 0.3348 0.0058 0.4747; 0.3277 0.1610 0.7332; 0.5103 0.4178 0.7339; 0.3365 0.4959 0.0038; 0.3356 0.6740 0.2478; 0.3285 0.4911 0.4914; 0.5163 0.7552 0.5027; 0.3294 0.6731 0.7518; 0.6752 0.9966 0.9878; 0.6705 0.1621 0.2567; 0.8306 0.4184 0.2522; 0.8332 0.7532 0.9916; 0.6695 0.6653 0.2410", "N": "0.9958 0.9843 0.1792; 0.1794 0.2358 0.1815; 0.9911 0.1678 0.4536; 0.1395 0.4103 0.4488; 0.9990 0.0069 0.6907; 0.1449 0.2548 0.6914; 0.9984 0.1685 0.9424; 0.1678 0.3978 0.9406; 0.9968 0.5178 0.1858; 0.1516 0.7583 0.2182; 0.9807 0.6528 0.4477; 0.1426 0.9345 0.4362; 0.9968 0.5001 0.7034; 0.1481 0.7600 0.7001; 0.9988 0.6663 0.9259; 0.1553 0.9322 0.9334; 0.3364 0.0033 0.2266; 0.4919 0.2507 0.2061; 0.3305 0.1927 0.4542; 0.5243 0.4105 0.4553; 0.3340 0.9784 0.6867; 0.5171 0.2376 0.6920; 0.3264 0.1673 0.9364; 0.5090 0.4218 0.9344; 0.3444 0.4910 0.2186; 0.5043 0.7698 0.1878; 0.3351 0.6725 0.4550; 0.5259 0.9288 0.4373; 0.3167 0.4936 0.6994; 0.5189 0.7510 0.7045; 0.3355 0.6757 0.9636; 0.4994 0.9058 0.9339; 0.6791 0.9880 0.1936; 0.8375 0.2499 0.1781; 0.6769 0.1646 0.4614; 0.8344 0.4095 0.4597; 0.6726 0.9980 0.6975; 0.8343 0.2512 0.6993; 0.6803 0.1708 0.9349; 0.8142 0.4086 0.9371; 0.6498 0.4890 0.1834; 0.8469 0.7555 0.1968; 0.6832 0.6560 0.4446; 0.8363 0.9144 0.4476; 0.6889 0.5124 0.6912; 0.8334 0.7538 0.6950; 0.6557 0.6577 0.9464; 0.8526 0.9234 0.9249"}}, "run_times": ["one phase's search with PET-MAD, and its r²SCAN+rVV10 relaxations in our DFT code, 3 runs (96 atoms): 225 to 323 s each on 4 vCPUs (AMD EPYC).", "one phase's search with PET-MAD, and its r²SCAN+rVV10 relaxations in our DFT code, 3 runs (96 atoms): 162 to 395 s each on 8 vCPUs (AMD EPYC).", "one route's r²SCAN+rVV10 relaxations and elastic bands in our DFT code, with starts and steps from PET-MAD (96 atoms): 1,369 s on 4 vCPUs (AMD EPYC).", "r²SCAN+rVV10 single points in our DFT code, with a search for lower electronic states and Bader charges (96 atoms): 434 s on 16 vCPUs (AMD EPYC).", "the phases, bands and saddle relaxed again in r²SCAN, in our DFT code, with steps from PET-MAD (96 atoms): 1,021 s on 8 vCPUs (Intel Xeon).", "r²SCAN single points in our DFT code, with a search for lower electronic states (96 atoms): 98 s on 16 vCPUs (AMD EPYC).", "the phases, bands and saddle relaxed again in PBEsol, in our DFT code, with steps from PET-MAD (96 atoms): 760 s on 8 vCPUs (AMD EPYC).", "PBEsol single points in our DFT code, with a search for lower electronic states (96 atoms): 88 s on 16 vCPUs (AMD EPYC).", "the phases, bands and saddle relaxed again in LDA, in our DFT code, with steps from PET-MAD (96 atoms): 773 s on 8 vCPUs (AMD EPYC).", "LDA single points in our DFT code, with a search for lower electronic states (96 atoms): 114 s on 16 vCPUs (Intel Xeon).", "HSE06 single points in our DFT code, with a search for lower electronic states (96 atoms): 63 s on one H200."]}